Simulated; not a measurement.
{"formula": "GaV2Te4", "space_group": "C2/m", "property": "magnetic ground state among collinear orders", "method": {"name": "r²SCAN+rVV10", "program": "dft", "known_error": "On metals of V to Ni other than oxides and halides in our tests, it told rightly whether a magnet has a net moment or is an antiferromagnet in 82 of 96, made strong magnets' net moments 14% too large on average, and gave moments to 13 of 22 that have no magnetic order. Its competing phases and elements may have used any of our builds. Put on one zero, their energies agreed within 0.13 meV per atom in nine of ten, but about one magnetic run in fifty ended in another state."}, "notes": ["The moments are spins alone, and a site's is that within a sphere whose radius is about 0.4 of its atom's shortest bond.", "A label such as Te1 counts that element's sites, in the structure's order.", "The values with spin–orbit coupling rest on a further run, with no atom moved and the spins started along c. All the others leave it out.", "Plain r²SCAN's moments in the antiferromagnetic metals that we tested were about right where the measured ones are large, but 1 to 2 μB too high where those are about 2 μB or less. Plain r²SCAN also gives moments, small or large, to many metals that have no magnetic order."], "caution": "Some of these results are doubtful; see the notes after them.", "structure": {"cell": {"a": 14.841, "b": 3.9, "c": 6.665, "beta": 111.38}, "sites": [["Ga", "2a", 0, 0, 0], ["V", "4i", 0.2604, 0, 0.3052], ["Te", "4i", 0.1192, 0, 0.4679], ["Te", "4i", 0.3499, 0, 0.9981]], "relaxed_in": "r²SCAN+rVV10", "starting_structure": "a calculated one from the Alexandria database"}, "values": {"magnetic_order": "antiferromagnetic", "kind_of_order_is_decided_in_this_method": true, "net_moment_μB_per_formula_unit": 0.0, "site_moments_μB": {"V": [2.05, -2.05], "Te1": [0.14, -0.14], "Te2": [0.1, -0.1]}, "with_spin_orbit": {"sizes_of_spin_moments_μB": {"V": 2.07}}, "without_it_on_the_same_k_points": {"sizes_of_spin_moments_μB": {"V": 2.05}}, "list_of_orders": [{"order": "the ground state's order (spins opposed in none of the V–V pairs at 3.37 Å, none at 4.44 Å and all at 6.58 Å)", "energy_meV_per_magnetic_atom": -0.8}, {"order": "parallel spins", "energy_meV_per_magnetic_atom": 0}, {"order": "spins opposed in none of the V–V pairs at 3.37 Å, all at 4.44 Å and none at 6.58 Å", "energy_meV_per_magnetic_atom": 23}, {"order": "spins opposed in none of the V–V pairs at 3.37 Å, all at 4.44 Å and all at 6.58 Å", "energy_meV_per_magnetic_atom": 28}, {"order": "spins opposed in all of the V–V pairs at 3.37 Å, none at 4.44 Å and none at 6.58 Å", "energy_meV_per_magnetic_atom": 175}]}, "ground_state": {"method": "r²SCAN+rVV10", "program": "dft", "energy_above_hull_meV_per_atom": 105}, "notes_on_the_results": {"notes": ["By their coarse meshes of k-points, the list's energies can be several meV off.", "Spins are parallel out to 6.45 Å, and opposed in all of the V–V pairs at 6.62 Å and in none at 6.67 Å. The spins form alternating (100) layers, 6.9 Å apart.", "This is the lowest state found from 18 collinear starts. The list's distances and energies, per V, are from rougher runs with fewer k-points, on the structure relaxed from parallel spins. With the two compared states relaxed and with the full k-points, this state lies 4.8 meV per V below parallel spins. The list leaves out further states, from +93 up."]}}